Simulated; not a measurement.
{"step": "OSiO* → SiO* + O*", "face": "Mo(321)", "about": "Part of a survey of atoms and small clusters of C, B, Si and P, some with N or O, which a precursor or co-reactant might leave in the thermal atomic layer deposition of Mo on itself. The slab was cut from the crystal at rev-vdW-DF2's lattice (a = 3.149 Å), and is 8.2 Å thick, with its lowest 45% of atoms held. It has narrow (110) terraces, between close-packed steps. In rev-vdW-DF2's tests of this slab with Cl, CO and an adatom, a finer k-mesh than the energies' moved an energy of adsorption by up to 0.02 eV (0.9%), a wider cell (where the site was the same) by 0.010 eV (0.5%), and more held layers by 0.007 eV (0.4%), where the percentages are of those energies' mean size.", "method": "Plane-wave PAW DFT in our DFT code. rev-vdW-DF2 made the structures and vibrations, from starts that learned potentials proposed, and r²SCAN+rVV10, optB88-vdW and RPBE are single points on those structures. optB88-vdW is close kin to rev-vdW-DF2, so their agreement shows little, and RPBE has no dispersion, so it binds large fragments too weakly. A star marks what is adsorbed. Each fragment is alone in its cell on a clean face, where a film that grows is crowded and rough. Energies are electronic, with no zero-point energy unless they say so. The slab is Mo66, with its lowest 30 atoms held, in a cell of 1.11 nm² by 22.5 Å, with a dipole correction. Its k-mesh is 2×2 shifted for structures and 3×3 for energies, which are extrapolated from a Gaussian smearing of 0.2 eV. Each energy had a search for lower electronic states. rev-vdW-DF2's also tested for a magnet, and the other methods have spin only where it found one. Wavenumbers are with the slab held still, so by the reduced mass the stretch of a bond to one of its atoms is too low, by up to about half where that atom is much the lighter. Reactants and products are each at their lowest found, and apart, from runs that aren't among those timed here. Atoms count as bonded within 1.22 times the sum of their covalent radii plus 0.1 Å, and hollows of different stacking aren't told apart.", "search": "The learned potential PET-MAD began 18 scans and 40 guesses with the bonds half made, and refined the lowest, which it also tried at 24 other places. Another learned potential climbed from 32 copies of the lowest tops. DFT tried 3 of the lowest paths, and a lower one may exist. Moves between sites and conformers are taken to be faster than the step. One calculator jumped between all these structures, which is the likely cause of any warning on its trajectory's energy.", "known_errors": ["Against 15 barriers of small molecules on Ru, Rh, Ir and NiAl, derived from measurements (three are those of functionals that match molecular beams, one of them RPBE), the mean absolute error was 0.41 eV (46% of the mean size) in rev-vdW-DF2, 0.50 (55%) in r²SCAN+rVV10, 0.35 (39%) in optB88-vdW and 0.16 (18%) in RPBE. On average rev-vdW-DF2 put the 7 from the gas 0.56 eV (77%) too low, the 5 splittings on the surface 0.29 eV (31%) too low and the 3 recombinations 0.28 eV (22%) too high. In rev-vdW-DF2, 29 differences between them of over 0.2 eV (0.87 on average) were 58% off, and 86% had the right sign. So rev-vdW-DF2 missed our pass mark (0.2 eV and 25%, with differences under 50% off and 85% right in sign). RPBE met it. Trends between faces are barely tested. No measured case had a halogen, a precursor or a large ligand, or was on Mo or a silicide.", "No measured case had B, Si, P, a bare cluster or a C–C scission, and the error in an energy of formation grows with each atom.", "A random 162 steps were searched again on PET-MAD alone, about three times as hard and from another seed. In rev-vdW-DF2 its top was over 0.1 eV lower (about 14% of a typical barrier) in 24, and that much higher in 11. Only 10 of the lower ones were converged saddles that lead to the products, and those were at most 0.5 eV lower.", "As a test of the program alone, VASP made r²SCAN+rVV10 single points on the same structures for 1099 steps of smaller fragments without spin. Its barriers differed from our DFT code's by a mean 0.004 eV (0.6% of their mean size), and by at most 0.03."], "outcome": "The top is a saddle that was converged on DFT's forces, with a negative curvature along its mode. DFT relaxations from its two sides gave the structures before and after it. Those could stop at 0.05 eV/Å, so either may be a shelf and no true minimum.", "top_above_the_reactants_eV": {"rev-vdW-DF2": 0.29, "r²SCAN+rVV10": 0.4, "optB88-vdW": 0.32, "RPBE": 0.41, "range": "0.12 eV, 34% of their mean size (0.11 eV without RPBE)"}, "reaction_energy_eV": {"rev-vdW-DF2": -0.84, "r²SCAN+rVV10": -0.87, "optB88-vdW": -0.81, "RPBE": -0.83, "range": "0.06 eV, 7% of their mean size (0.06 eV without RPBE)", "signs": "agree"}, "rates": {"about": "By transition-state theory, at kT/h over the highest in free energy of the top and the two sides, with no tunnelling, diffusion or count of equivalent paths. Where two fragments meet, a constant is per site, and is to be multiplied by both coverages. The adsorbate's atoms vibrate harmonically on a rigid slab, with imaginary modes and those under 50 cm⁻¹ raised to that, which understates the entropy of what is loosely bound.", "°C": [200, 300, 400], "forward": {"rev-vdW-DF2_zero_point_change_to_the_top_eV": -0.04, "rev-vdW-DF2_prefactor_over_the_top_at_300_°C_per_s": "6.1e+12", "log10_rate_constant_per_s": {"rev-vdW-DF2": [10.1, 10.6, 11.0], "r²SCAN+rVV10": [8.9, 9.6, 10.1], "optB88-vdW": [9.7, 10.3, 10.7], "RPBE": [8.7, 9.5, 10.0], "range": [1.4, 1.1, 1.0], "range_without_RPBE": [1.2, 1.0, 0.9]}}, "backward": {"rev-vdW-DF2_zero_point_change_to_the_top_eV": -0.02, "rev-vdW-DF2_prefactor_over_the_top_at_300_°C_per_s": "5.9e+12", "log10_rate_constant_per_s": {"rev-vdW-DF2": [0.9, 3.0, 4.5], "r²SCAN+rVV10": [-0.5, 1.8, 3.4], "optB88-vdW": [0.9, 3.0, 4.5], "RPBE": [-0.3, 2.0, 3.7], "range": [1.4, 1.2, 1.1], "range_without_RPBE": [1.4, 1.2, 1.1]}}}, "in_rev-vdW-DF2": {"apart": {"OSiO*": "O to 2 Mo (×2); Si to 6 Mo", "O*": "O to 3 Mo", "SiO*": "O to 2 Mo; Si to 6 Mo"}, "along_the_path": {"before": {"eV_against_the_top_on_the_structures_mesh": -0.09, "parting_O1–Si2_Å": 1.79, "bonded": "O to 3 Mo; Si to 4 Mo; O to 2 Mo"}, "top": {"eV_against_the_top_on_the_structures_mesh": 0.0, "parting_O1–Si2_Å": 2.12, "bonded": "O to 3 Mo; Si to 4 Mo; O to 2 Mo"}, "after": {"eV_against_the_top_on_the_structures_mesh": -0.4, "parting_O1–Si2_Å": 2.99, "bonded": "O to 3 Mo; Si to 6 Mo; O to 2 Mo"}}, "at_the_top": {"bonds_to_the_slab_Å": {"O1–Mo(s)": [2.06, 2.07, 2.26], "Si2–Mo(s)": [2.5, 2.7, 2.72, 2.73], "O3–Mo(s)": [2.16, 2.16]}, "own_bonds_Å": {"O1–Si2": 2.12, "Si2–O3": 1.72}, "bader_charge_e": -1.63, "bader_charges_e": {"O1": -1.17, "Si2": 0.91, "O3": -1.37}, "work_function_eV": {"clean": 4.45, "with_it": 4.59}, "d_band_centre_of_the_bonded_atoms_when_clean_eV": -0.19, "largest_move_of_a_slab_atom_Å": 0.16, "wavenumbers_cm-1": "204i 181 211 238 264 364 402 461 649", "structure_Å": "O1 0.00 0.00 0.73; Si2 -0.53 2.05 0.82; O3 -2.04 1.51 1.45; Mo(s) 0.27 0.68 -1.40; Mo(s) -1.93 -0.12 0.03; Mo(s) 0.29 -1.92 0.02; Mo(s) -1.79 2.55 -1.54; Mo(s) 1.17 3.12 -0.66; Mo(s) -3.71 1.83 0.11"}}, "run_times": ["a search for a fragment's poses with the learned potential PET-MAD (69 atoms): 343 s on 16 vCPUs (AMD EPYC).", "a search for a step's saddles with the learned potential PET-MAD (69 atoms): 393 s on 16 vCPUs (Intel Xeon).", "rev-vdW-DF2 search for a saddle and its ends in our DFT code, with the learned potential PET-MAD choosing the steps (69 atoms): 1,538 s on 16 vCPUs (Intel Xeon).", "rev-vdW-DF2 relaxation of a slab in our DFT code (66 atoms): 29 s on 16 vCPUs (AMD EPYC).", "rev-vdW-DF2 single point on a slab in our DFT code, with a search for lower electronic states, 3 runs (66 to 69 atoms): 15 to 387 s each on 16 vCPUs (AMD EPYC).", "r²SCAN+rVV10 single point on a slab in our DFT code, with a search for lower electronic states, 2 runs (66 to 69 atoms): 109 to 249 s each on 16 vCPUs (AMD EPYC, Intel Xeon).", "optB88-vdW single point on a slab in our DFT code, with a search for lower electronic states, 2 runs (66 to 69 atoms): 31 to 155 s each on 16 vCPUs (AMD EPYC, Intel Xeon).", "RPBE single point on a slab in our DFT code, with a search for lower electronic states, 2 runs (66 to 69 atoms): 29 to 126 s each on 16 vCPUs (AMD EPYC, Intel Xeon).", "searches for saddles and their ends with a learned potential, and not DFT (69 atoms): 15 s on one shared H100.", "rev-vdW-DF2 force constants of an adsorbate by finite differences in our DFT code (69 atoms): 818 s on 16 vCPUs (Intel Xeon)."]}